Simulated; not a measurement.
{"formula": "SrMg2In2", "space_group": "P4/nmm", "property": "Bader charges", "method": {"name": "r²SCAN, with Bader's analysis of the density", "program": "our DFT code", "known_error": "In our tests on over 100 crystals, our DFT code's and VASP's mean charges of an element differed by 0.01 e in the median, and by about 0.3 e at most, in perchlorates, where our DFT code's match a calculation with all the electrons."}, "notes": ["Sites are numbered by element in the order of the structure's list, and are given only where an element's atoms differ by 0.05 e or more.", "A Bader charge is not an oxidation state: in a salt it's usually smaller, and in an alloy it also counts how the atoms share the space.", "Our own script averages the atoms' charges, and gives any maximum of the density on a bond between two like atoms of a non-metal or metalloid to those atoms.", "Electrons between the atoms, as in an electride, count as an atom's unless the density has a maximum there."], "caution": "The crystal's structure or ground state is in some doubt; see the notes after the results.", "structure": {"origin_choice": 2, "cell": {"a": 4.7, "c": 12.707}, "sites": [["Sr", "2c", 0.25, 0.25, 0.2497], ["Mg", "2a", 0.75, 0.25, 0], ["Mg", "2c", 0.25, 0.25, 0.6384], ["In", "2b", 0.75, 0.25, 0.5], ["In", "2c", 0.25, 0.25, 0.8602]], "relaxed_in": "r²SCAN", "starting_structure": "a calculated one from the Alexandria database"}, "values": {"mean_charges_e": {"Sr": 1.35, "Mg": 1.28, "In": -1.96}, "charges_of_unlike_sites_e": {"Mg1": 1.32, "Mg2": 1.24, "In1": -1.35, "In2": -2.57}, "mean_basin_volumes_Å3": {"Sr": 22.8, "Mg": 10.2, "In": 48.6}}, "ground_state": {"method": "r²SCAN", "program": "our DFT code", "energy_above_hull_meV_per_atom": 46, "magnetic_order": "none"}, "notes_on_the_results": {"notes": ["The remaining notes are on the crystal's structure and ground state.", "The crystal lies 46 meV per atom above another structure of this formula, one from the Materials Project in space group I4/mmm."]}, "run_times": {"this_property": ["Our DFT code, r²SCAN single point with Bader charges (10 atoms, 324 k-points): 15 s on 4 vCPUs (AMD EPYC)."]}}